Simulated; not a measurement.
{"formula": "LiPbBiF8", "space_group": "I-4", "property": "band gap", "method": {"name": "HSE06, without phonons or spin–orbit coupling, but for the values that name the coupling", "program": "dft"}, "notes": ["The change that spin–orbit coupling makes to the gap is from HSE06 made self-consistent with it.", "Coordinates of k are in the reciprocal axes of the conventional cell."], "values": {"band_gap_eV": 4.07, "gap_type": "direct", "valence_top_at": "zone-boundary point k = (0, 0, 1)", "conduction_bottom_at": "zone-boundary point k = (0, 0, 1)", "least_direct_gap_eV": 4.07, "band_gap_with_spin_orbit_eV": 4.03, "least_direct_gap_with_spin_orbit_eV": 4.03}, "structure": {"cell": {"a": 5.313, "c": 10.589}, "sites": [["Li", "2a", 0, 0, 0], ["Pb", "2c", 0, 0.5, 0.25], ["Bi", "2b", 0, 0, 0.5], ["F", "8g", 0.1453, 0.2882, 0.0781], ["F", "8g", 0.1856, 0.8053, 0.6788]], "relaxed_in": "r²SCAN", "starting_structure": "a calculated one, made by putting other elements into a structure from the Materials Project or the Crystallography Open Database and relaxing it with the learned potential PET-OMat"}, "ground_state": {"method": "r²SCAN", "program": "dft", "energy_above_hull_meV_per_atom": 23, "band_gap_eV": 3.04, "band_gap_with_spin_orbit_eV": 3.01, "magnetic_order": "none"}, "notes_on_the_results": {"on_the_method": {"known_error": "In our tests on ten ionic halides to which it gave 4 to 6 eV, HSE06 was 1.1 to 2.6 eV narrower than the measured band gap."}}, "run_times": {"this_property": ["HSE06 single point with band energies (11 atoms, 32 k-points, bands at 2 k-points): 17 s on 16 vCPUs (Intel Xeon).", "HSE06 single point (11 atoms, 32 k-points): 6 s on 16 vCPUs (Intel Xeon).", "HSE06+SOC single point (11 atoms, 32 k-points): 56 s on 16 vCPUs (Intel Xeon).", "Together these used 21 vCPU-minutes."]}}